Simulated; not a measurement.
{"material": "amorphous SiO₂/largely crystalline HfO₂ with an oxide layer of 50% Nb and 50% Ti", "family": "dipole layers between amorphous silica and largely crystalline hafnia", "design": {"dopant": "Nb", "codopant": "Ti", "share": 50}, "added_cations_1e14_per_cm2": {"Nb": 3.63, "Ti": 3.63}, "method": "Learned potentials made this structure. NEP89 quenched the two films, and PET-MAD relaxed them, and then, with every mass set to 25 u, melted the middle of the stack at 5000 K, held it at 3200 K for 4.5 ps, cooled it to 1400 K in 9 ps and then to 100 K, and relaxed it. r²SCAN at 500 eV (PAW, Γ point, dipole correction) then relaxed it for up to 12 steps, towards 0.12 eV/Å. Atoms tagged 0 stayed where the potentials put them, and those tagged 2 moved as one body. The undoped stacks' and crystalline oxides' values were calculated beforehand in the DFT code, with the same PAW files. A threshold shift is the vacuum step of a blank, which is the same stack with a layer of HfO₂, less this stack's.", "check_against_measurements": "This method missed its check: for six elements, differences between mean shifts were 0.32 V off, where 0.25 was allowed and predicting no change gives 0.44. That supports a large change's direction, and not its size. The other quantities are unchecked. No measured shift was compared for Nb. Measured with Ti alone, in other stacks: about +0.25 V for 1 nm of its oxide (Maeng et al., Applied Physics Letters 96, 082905, 2010).", "limits": "There is no silicon channel, gate metal or fixed charge, and the layer was put at the interface by hand. The potentials have no explicit long-range electrostatics. PET-MAD's energies favour large dipoles more than r²SCAN's do, so it probably exaggerates differences between layers. The slab's free faces can set its gap. The melt's height is fixed by an assumed volume for each oxide, which the added thickness mostly repeats.", "note": "This is one small glass. Its step scatters from glass to glass by 0.6 to 1.2 V, depending on the layer, so only the mean of many is a prediction. A state's shares are as the DFT code divides it among the atoms, and another division would give other shares.", "zero_of_the_shifts": "The blank only adds HfO₂ to HfO₂, which should shift nothing, yet its vacuum step lies 0.26 ± 0.05 V from that of the stack with no layer, for an unknown cause. So the zero of these shifts is unsure by about that much, and those from the blank were mostly more negative than the measured ones. This layer's mean shift is negative from the blank and positive from the stack with no layer, so the calculation doesn't show which way it moves a threshold.", "threshold_shift_of_all_cells_V": {"mean": -0.101, "standard_error": 0.06, "cells": 127, "mean_from_the_stack_with_no_layer": 0.162}, "r2SCAN": {"vacuum_step_hafnia_less_silica_eV": -2.187, "slab_gap_eV": 2.637, "highest_filled_state_shares": {"O": 0.94, "Si": 0.0, "Hf": 0.05, "Nb": 0.01, "Ti": 0.0}, "lowest_empty_state_shares": {"O": 0.2, "Si": 0.0, "Hf": 0.03, "Nb": 0.03, "Ti": 0.74}, "threshold_shift_V": 1.42, "largest_force_left_eV_per_angstrom": 0.087, "dopants": {"Nb": {"effective_coordination_number": 5.13, "oxygen_bond_angstrom": 1.962, "share_of_its_oxygens_on_Si": 0.24, "share_of_its_oxygens_on_Hf": 0.67}, "Ti": {"effective_coordination_number": 4.22, "oxygen_bond_angstrom": 1.892, "share_of_its_oxygens_on_Si": 0.37, "share_of_its_oxygens_on_Hf": 0.53}}, "Si_O_Si_bridges": 41, "oxygens_on_one_Si": 14, "O_O_bonds": 0}, "structure_from_the_learned_potentials": {"cell_angstrom": [10.5, 10.5, 29.0], "elements": "O Si Si O O Si Si O O Si O O O O O O Si Si O O O O O Si O O O O O Si O O Si Si Si O O O O O Si O Si O O Si O Si O O O O O O Si Si Si O Si O Si O O O O O Si Si Si O O O O O Hf O O O O O Hf O Hf O Hf O O O O Hf O O O O O Hf O Hf Hf O Hf O O Hf Hf O O O O Hf O O Hf O O Hf Hf O Hf Hf O Hf Hf O O O Hf O O O O Hf O Hf O O Hf Hf O O O O O O Nb O O O Nb O Ti O O Ti Nb O O O O O O O O O O Nb Ti Ti O O", "tags": "10001001011011011111001100001111101001110010110010011001110010110010011122221221212122121122222112222121121211221221121211111121211221122211111111111111111111111111111111", "positions_angstrom": [[1.646, 2.662, 10.623], [0.858, 0.258, 6.405], [0.683, 7.931, 6.057], [0.767, 7.976, 7.687], [4.708, 6.645, 13.589], [5.648, 7.048, 6.311], [1.409, 3.101, 6.47], [5.213, 8.719, 11.679], [6.904, 7.275, 5.259], [10.44, 9.77, 15.961], [0.097, 8.196, 11.672], [8.52, 2.298, 7.932], [5.681, 2.065, 14.955], [5.938, 1.354, 20.343], [2.857, 6.079, 7.776], [0.507, 0.793, 15.846], [9.92, 5.037, 12.897], [7.203, 1.364, 14.724], [8.19, 7.844, 11.0], [1.924, 9.004, 9.995], [10.346, 3.455, 6.212], [1.143, 9.414, 5.523], [9.453, 8.965, 14.919], [9.359, 8.936, 10.913], [4.306, 6.373, 5.655], [8.108, 4.556, 6.711], [7.948, 8.412, 7.344], [8.141, 2.042, 5.459], [8.83, 10.296, 11.599], [7.496, 2.484, 9.224], [6.633, 5.786, 11.516], [1.919, 6.54, 10.436], [5.023, 8.7, 10.089], [8.178, 8.204, 5.723], [4.796, 1.124, 9.884], [1.36, 10.481, 7.927], [1.685, 6.778, 5.529], [3.774, 2.078, 9.109], [4.3, 10.101, 9.631], [2.498, 8.263, 12.502], [8.206, 0.493, 6.013], [6.148, 6.028, 7.459], [8.794, 1.371, 11.926], [6.993, 0.261, 7.107], [0.792, 4.278, 12.52], [1.62, 7.952, 11.205], [1.627, 2.932, 8.057], [8.802, 3.104, 6.536], [9.912, 9.339, 9.436], [5.395, 8.51, 7.041], [6.852, 3.969, 8.962], [8.292, 2.272, 10.654], [4.287, 7.286, 9.639], [9.749, 0.4, 6.527], [2.838, 5.842, 6.182], [2.572, 3.106, 9.372], [8.008, 6.253, 10.78], [6.452, 8.981, 9.336], [6.639, 9.308, 7.776], [1.596, 1.596, 5.837], [1.156, 2.74, 12.164], [2.412, 4.269, 5.897], [4.801, 1.452, 11.46], [6.286, 1.415, 9.307], [9.667, 7.594, 5.533], [8.064, 9.692, 5.018], [3.122, 6.142, 9.385], [0.899, 9.18, 8.778], [7.376, 5.182, 8.028], [8.184, 6.033, 9.158], [2.385, 2.245, 13.105], [3.289, 4.545, 9.683], [4.64, 6.546, 22.171], [4.31, 8.296, 23.982], [3.161, 10.046, 23.556], [7.118, 4.796, 23.935], [3.15, 5.217, 19.811], [9.563, 8.299, 23.979], [7.161, 10.049, 21.976], [4.708, 3.12, 18.688], [0.497, 1.296, 22.449], [9.393, 9.901, 17.326], [5.754, 4.795, 22.457], [6.944, 10.456, 15.514], [3.164, 3.046, 23.553], [1.866, 4.801, 23.932], [3.939, 8.702, 15.539], [7.167, 6.54, 21.974], [7.72, 1.456, 13.207], [5.143, 10.169, 19.544], [4.637, 3.046, 22.163], [4.636, 10.049, 22.171], [9.888, 6.55, 22.166], [1.865, 1.296, 23.922], [9.562, 4.801, 23.982], [1.666, 2.34, 16.552], [0.378, 4.864, 20.289], [8.417, 6.546, 23.559], [5.752, 1.298, 22.461], [9.56, 1.292, 23.977], [8.415, 3.047, 23.564], [1.949, 6.747, 17.521], [1.912, 3.05, 21.97], [3.217, 3.171, 19.904], [4.87, 6.555, 19.575], [7.167, 3.047, 21.978], [1.214, 8.735, 15.996], [9.888, 3.05, 22.174], [3.225, 7.877, 19.286], [1.634, 10.222, 19.906], [9.881, 10.046, 22.161], [7.121, 8.296, 23.928], [10.106, 3.013, 19.386], [1.912, 10.043, 21.969], [1.916, 6.546, 21.969], [6.691, 3.138, 19.635], [4.348, 2.102, 13.198], [4.306, 1.301, 23.982], [8.485, 8.321, 18.384], [3.164, 6.545, 23.557], [4.594, 0.021, 13.946], [4.197, 8.528, 13.347], [1.515, 6.591, 19.5], [5.747, 4.814, 20.397], [1.855, 9.84, 18.03], [5.533, 8.344, 20.335], [0.502, 4.8, 22.455], [3.271, 0.986, 16.14], [1.868, 8.298, 23.926], [6.763, 4.091, 17.769], [8.474, 4.17, 19.884], [8.415, 10.046, 23.558], [7.118, 1.3, 23.937], [8.765, 6.198, 20.262], [7.063, 9.863, 18.524], [4.308, 4.792, 23.976], [0.501, 8.3, 22.451], [5.75, 8.297, 22.457], [0.381, 1.28, 20.27], [3.518, 3.434, 16.344], [7.199, 6.533, 18.901], [1.786, 2.833, 18.62], [8.565, 8.2, 20.301], [8.79, 5.347, 16.162], [9.457, 3.706, 15.634], [10.149, 6.282, 13.914], [5.908, 1.364, 17.354], [7.44, 6.636, 14.036], [4.803, 0.052, 15.942], [9.951, 6.774, 18.717], [5.216, 3.239, 16.674], [4.507, 9.603, 17.688], [10.294, 1.84, 12.346], [5.992, 5.501, 13.237], [2.732, 8.397, 17.146], [8.221, 2.107, 15.786], [0.778, 3.607, 15.278], [5.162, 3.885, 13.039], [8.288, 1.858, 18.817], [5.024, 6.481, 17.577], [8.992, 3.969, 13.781], [3.377, 0.77, 19.926], [0.859, 8.36, 20.349], [10.169, 3.036, 17.417], [9.208, 5.438, 11.515], [6.706, 5.871, 16.937], [7.719, 0.725, 17.503], [8.859, 7.166, 14.901], [7.716, 7.516, 16.589], [5.913, 4.783, 15.587]]}, "structure_after_r2SCAN": {"cell_angstrom": [10.5, 10.5, 29.0], "elements": "O Si Si O O Si Si O O Si O O O O O O Si Si O O O O O Si O O O O O Si O O Si Si Si O O O O O Si O Si O O Si O Si O O O O O O Si Si Si O Si O Si O O O O O Si Si Si O O O O O Hf O O O O O Hf O Hf O Hf O O O O Hf O O O O O Hf O Hf Hf O Hf O O Hf Hf O O O O Hf O O Hf O O Hf Hf O Hf Hf O Hf Hf O O O Hf O O O O Hf O Hf O O Hf Hf O O O O O O Nb O O O Nb O Ti O O Ti Nb O O O O O O O O O O Nb Ti Ti O O", "tags": "10001001011011011111001100001111101001110010110010011001110010110010011122221221212122121122222112222121121211221221121211111121211221122211111111111111111111111111111111", "positions_angstrom": [[1.879, 2.496, 10.595], [0.858, 0.258, 6.405], [0.683, 7.931, 6.057], [0.767, 7.976, 7.687], [4.849, 6.645, 13.504], [5.648, 7.048, 6.311], [1.409, 3.101, 6.47], [5.273, 8.757, 11.603], [6.904, 7.275, 5.259], [10.768, 9.788, 15.731], [0.139, 8.235, 11.666], [8.52, 2.298, 7.932], [5.925, 2.074, 14.821], [6.282, 1.37, 20.084], [2.857, 6.079, 7.776], [0.853, 0.808, 15.617], [10.103, 5.029, 12.718], [7.444, 1.402, 14.581], [8.23, 7.839, 11.011], [1.943, 9.019, 9.983], [10.346, 3.455, 6.212], [1.143, 9.414, 5.523], [9.758, 9.035, 14.68], [9.389, 8.936, 10.894], [4.306, 6.373, 5.655], [8.108, 4.556, 6.711], [7.948, 8.412, 7.344], [8.141, 2.042, 5.459], [8.878, 10.315, 11.543], [7.534, 2.503, 9.222], [6.764, 5.727, 11.502], [1.934, 6.549, 10.424], [5.033, 8.708, 10.022], [8.178, 8.204, 5.723], [4.828, 1.132, 9.794], [1.36, 10.481, 7.927], [1.685, 6.778, 5.529], [3.903, 2.119, 8.93], [4.327, 10.109, 9.532], [2.567, 8.254, 12.47], [8.206, 0.493, 6.013], [6.148, 6.028, 7.459], [8.939, 1.394, 11.813], [6.993, 0.261, 7.107], [0.945, 4.242, 12.307], [1.653, 7.965, 11.189], [1.627, 2.932, 8.057], [8.802, 3.104, 6.536], [9.912, 9.327, 9.415], [5.395, 8.51, 7.041], [6.852, 3.969, 8.962], [8.43, 2.331, 10.588], [4.299, 7.282, 9.626], [9.749, 0.4, 6.527], [2.838, 5.842, 6.182], [2.662, 3.076, 9.304], [8.092, 6.251, 10.736], [6.486, 8.971, 9.33], [6.639, 9.308, 7.776], [1.596, 1.596, 5.837], [1.315, 2.682, 12.094], [2.412, 4.269, 5.897], [4.718, 1.47, 11.367], [6.369, 1.397, 9.369], [9.667, 7.594, 5.533], [8.064, 9.692, 5.018], [3.132, 6.134, 9.374], [0.899, 9.18, 8.778], [7.376, 5.182, 8.028], [8.208, 6.049, 9.118], [2.478, 2.232, 13.149], [3.302, 4.537, 9.674], [5.016, 6.52, 21.905], [4.686, 8.27, 23.716], [3.537, 10.02, 23.29], [7.494, 4.77, 23.67], [3.487, 5.177, 19.568], [9.939, 8.273, 23.714], [7.537, 10.024, 21.711], [5.015, 3.158, 18.383], [0.873, 1.271, 22.184], [9.748, 9.915, 17.108], [6.13, 4.77, 22.192], [7.198, 10.468, 15.325], [3.54, 3.02, 23.288], [2.242, 4.776, 23.666], [4.249, 8.691, 15.395], [7.543, 6.514, 21.709], [7.869, 1.547, 13.064], [5.528, 10.16, 19.325], [5.013, 3.02, 21.897], [5.012, 10.023, 21.906], [10.264, 6.524, 21.901], [2.241, 1.271, 23.656], [9.938, 4.776, 23.717], [1.967, 2.396, 16.275], [0.719, 4.83, 20.033], [8.793, 6.521, 23.294], [6.128, 1.273, 22.195], [9.936, 1.266, 23.712], [8.792, 3.022, 23.299], [2.27, 6.675, 17.262], [2.288, 3.024, 21.704], [3.555, 3.107, 19.641], [5.181, 6.511, 19.321], [7.543, 3.021, 21.712], [1.513, 8.715, 15.783], [10.264, 3.025, 21.908], [3.544, 7.822, 19.014], [1.991, 10.209, 19.653], [10.258, 10.021, 21.895], [7.497, 8.27, 23.662], [10.447, 2.99, 19.157], [2.288, 10.018, 21.703], [2.292, 6.52, 21.704], [7.038, 3.134, 19.317], [4.448, 2.083, 13.137], [4.682, 1.275, 23.716], [8.843, 8.329, 18.169], [3.54, 6.52, 23.292], [4.772, 0.027, 13.831], [4.293, 8.517, 13.251], [1.846, 6.55, 19.242], [6.11, 4.792, 20.123], [2.201, 9.814, 17.797], [5.861, 8.301, 20.073], [0.879, 4.775, 22.189], [3.608, 1.054, 16.029], [2.245, 8.273, 23.661], [7.097, 4.105, 17.463], [8.812, 4.148, 19.614], [8.791, 10.02, 23.292], [7.494, 1.275, 23.671], [9.113, 6.168, 20.002], [7.417, 9.845, 18.318], [4.684, 4.766, 23.711], [0.877, 8.274, 22.186], [6.126, 8.272, 22.192], [0.742, 1.262, 20.016], [3.789, 3.515, 16.018], [7.587, 6.506, 18.602], [2.13, 2.814, 18.347], [8.892, 8.158, 20.081], [9.099, 5.424, 15.983], [9.717, 3.754, 15.461], [10.382, 6.279, 13.717], [6.271, 1.376, 17.209], [7.634, 6.657, 13.961], [5.099, 0.059, 15.799], [10.312, 6.762, 18.486], [5.475, 3.291, 16.421], [4.838, 9.598, 17.506], [10.447, 1.795, 12.255], [6.102, 5.452, 13.215], [3.036, 8.339, 16.936], [8.504, 2.109, 15.618], [1.008, 3.686, 15.046], [5.222, 3.877, 12.962], [8.652, 1.837, 18.607], [5.371, 6.477, 17.329], [9.182, 3.983, 13.631], [3.73, 0.774, 19.681], [1.215, 8.342, 20.091], [10.481, 3.06, 17.197], [9.356, 5.452, 11.37], [7.067, 5.921, 16.662], [8.049, 0.726, 17.295], [9.122, 7.232, 14.672], [8.057, 7.595, 16.376], [6.228, 4.794, 15.321]]}, "run_times": ["melt and quench of 2 cells with the learned potential PET-MAD, 64 runs (170 atoms): 3,146 to 6,176 s each on 4 vCPUs (AMD EPYC, Intel Xeon).", "r²SCAN relaxation, 128 runs (170 atoms): 121 to 944 s each on 16 vCPUs (AMD EPYC, Intel Xeon).", "HSE06 single point, 4 runs (170 atoms): 525 to 1,645 s each on 16 vCPUs (AMD EPYC, Intel Xeon)."]}